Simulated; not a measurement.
{"formula": "Hf3CoRhCuAl3", "space_group": "P-6", "property": "magnetic ground state among collinear orders", "method": {"name": "r²SCAN", "program": "dft", "known_error": "On metals of V to Ni other than oxides and halides in our tests, it told rightly whether a magnet has a net moment or is an antiferromagnet in 82 of 96, made strong magnets' net moments 14% too large on average, and gave moments to 13 of 22 that have no magnetic order. Its competing phases and elements may have used any of our builds. Put on one zero, their energies agreed within 0.13 meV per atom in nine of ten, but about one magnetic run in fifty ended in another state."}, "notes": ["The moments are spins alone, and a site's is that within a sphere whose radius is about 0.4 of its atom's shortest bond.", "The values with spin–orbit coupling rest on a further run, with no atom moved and the spins started along c. All the others leave it out.", "The polarisation is averaged over about 0.1 eV.", "Moments that are too large can reverse the polarisation's sign, as they do in iron.", "r²SCAN puts the magnetic metals Cr, Fe and Co too low in energy beside many of their compounds, so one that has been made can seem unstable, most of all where that element is among its competing phases.", "In our tests r²SCAN made most magnetic metals' net moments too large, a few by over half. A weak moment can be several times too large, and even a large one may not be real."], "caution": "Some of these results are doubtful; see the notes after them.", "values": {"magnetic_order": "ferromagnetic", "kind_of_order_is_decided_in_this_method": false, "net_moment_μB_per_formula_unit": 0.44, "magnetisation_T": 0.036, "site_moments_μB": {"Hf": -0.05, "Co": 0.9, "Rh": -0.09}, "spin_polarisation_at_fermi_level_percent": 8, "with_spin_orbit": {"sizes_of_spin_moments_μB": {"Co": 0.92}, "net_spin_moment_μB_per_formula_unit": 0.46}, "without_it_on_the_same_k_points": {"sizes_of_spin_moments_μB": {"Co": 0.93}, "net_spin_moment_μB_per_formula_unit": 0.45}, "list_of_orders": [{"order": "parallel spins", "energy_meV_per_magnetic_atom": 0}, {"order": "spins opposed in none of the Co–Co pairs at 3.31 Å and 2/3 at 7.10 Å", "energy_meV_per_magnetic_atom": 1.3}, {"order": "spins opposed in half of the Co–Co pairs at 3.31 Å and none at 7.10 Å", "energy_meV_per_magnetic_atom": 22}, {"order": "spins opposed in half of the Co–Co pairs at 3.31 Å and 2/3 at 7.10 Å", "energy_meV_per_magnetic_atom": 24}]}, "structure": {"cell": {"a": 7.109, "c": 3.302}, "sites": [["Hf", "3j", 0.0646, 0.3227, 0], ["Co", "1b", 0, 0, 0.5], ["Rh", "1d", "1/3", "2/3", 0.5], ["Cu", "1e", "2/3", "1/3", 0], ["Al", "3k", 0.4086, 0.3339, 0.5]], "relaxed_in": "r²SCAN", "starting_structure": "a calculated one from the Open Quantum Materials Database"}, "ground_state": {"method": "r²SCAN", "program": "dft", "energy_above_hull_meV_per_atom": 2}, "notes_on_the_results": {"notes": ["By their coarse meshes of k-points, the list's energies can be several meV off.", "The magnetic order is undecided, since the lowest states are too close to rank with confidence. One of them has opposed spins and no net moment, and the values are for another.", "This is the lowest state found from seven collinear starts. The list's distances and energies, per Co, are from rougher runs with fewer k-points, on the structure relaxed from parallel spins. With the two compared states relaxed and with the full k-points, the best other state lies 3.8 meV per Co higher. The list leaves out the state without moments, which lies at +58."]}}